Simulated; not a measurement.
{"formula": "NiPt3", "space_group": "Pm-3m", "property": "surface energy and work function", "of": {"face": "(1 1 0)", "termination": "half a plane of NiPt, with 2 Pt at 1.36 Å beneath it as cut"}, "method": {"name": "r²SCAN on a slab", "program": "dft", "known_error": "In our r²SCAN tests on four faces of Fe and Ni, work functions were 0.25 to 1.0 eV too low, and Fe's mean surface energy matched measurement; other magnets' are untested."}, "notes": ["The slab was started in the crystal's magnetic order, and no other was tried at the face.", "The surface stress is rough: in our test on one face of a metal, it went from 0.8 to 1.9 N/m with the mesh and the thickness.", "The moments are sizes, for each element's outermost atoms, however deep those lie. Each is within a sphere whose radius is about 0.4 of its atom's shortest bond, so a change in that bond at the face changes the value by that alone.", "The cut leaves half of one plane on each side, and a face that ends in a whole plane can have very different values.", "The cut breaks 28.6 Ni–Pt (2.72 Å) and 28.6 Pt–Pt (2.72 Å) bonds per nm², for the two new faces together.", "The slab is bare and stoichiometric. A learned potential (PET-OMat) chose its cut and starting positions, from which r²SCAN relaxed it. A reconstruction may have been missed, and no other thickness was tried.", "The values leave out spin–orbit coupling.", "The remaining notes are on the crystal's structure and ground state.", "r²SCAN can give a metal moments that are too large, or that the real one lacks, and can choose the wrong order."], "caution": "Some of these results are doubtful; see the notes after them.", "structure": {"cell": {"a": 3.851}, "sites": [["Ni", "1a", 0, 0, 0], ["Pt", "3c", 0, 0.5, 0.5]], "relaxed_in": "r²SCAN", "starting_structure": "a calculated one from the Materials Project", "slab": {"atoms": 32, "thickness_A": 10.9, "surface_cell": {"a": 5.45, "b": 7.7, "gamma": 90.0}}}, "values": {"surface_energy_J_per_m2": 2.05, "work_function_eV": 5.07, "tensile_surface_stress_averaged_over_directions_N_per_m": 2.6, "outer_atoms_move_out_from_slab_middle_A": {"Ni": -0.28, "Pt": -0.21}, "moment_within_spheres_of_topmost_atoms_μB": {"Ni": 1.13}, "their_moment_within_spheres_in_the_crystal_μB": {"Ni": 1.08}}, "ground_state": {"method": "r²SCAN", "program": "dft", "energy_above_hull_meV_per_atom": 13, "magnetic_order": "antiferromagnetic"}, "notes_on_the_results": {"notes": ["The crystal itself has a stress across the face that comes to 0.7 N/m, so the surface stress may be off by about as much.", "Another cut of this face gives 2.1 J/m², as the mean of its two sides.", "The remaining notes are on the crystal's structure and ground state.", "Another structure of this formula, one built by analogy with a form of CoPt₃, in space group R-3m, lies 10 meV per atom below the crystal."]}, "run_times": {"this_property": ["The learned potential PET-OMat, first guess at the structure, which DFT may not use (8 atoms): 14 s on 4 vCPUs (AMD EPYC).", "The learned potential PET-OMat, screening and relaxations of candidate slabs, 3 runs (at most 96 atoms): from 24 s (1 face) to 92 s (8 faces) on 16 vCPUs (AMD EPYC), summing to 2.7 min.", "r²SCAN relaxation in a fixed cell, 4 runs (spin-polarised, cell with vacuum): from 39 s (24 atoms, 49 k-points, 4 steps) to 1.8 min (32 atoms, 35 k-points, 6 steps) on 16 vCPUs (AMD EPYC), summing to 5.0 min.", "r²SCAN single point, 4 runs (spin-polarised, cell with vacuum): from 77 s (24 atoms, 100 k-points) to 2.5 min (32 atoms, 80 k-points) on 16 vCPUs (AMD EPYC), summing to 7.5 min.", "r²SCAN single point, 3 runs (8 atoms, spin-polarised): from 4.2 min (1,700 k-points) to 6.4 min (1,500 k-points) on 4 vCPUs, summing to 15 min.", "Together these used 5.1 vCPU-hours.", "These runs were for 4 cuts of its faces together."]}}